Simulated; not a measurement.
{"formula": "Ca3(SO4)3·2H2O", "space_group": "C2", "property": "relaxed structure and formation energy", "method": {"name": "r²SCAN", "program": "dft", "known_error": "On oxides and halides in our tests, it missed measured formation enthalpies by 0.07 eV per atom and volumes by 1% on average. Its competing phases and elements may have used any of our builds. Put on one zero, their energies agreed within 0.13 meV per atom in nine of ten, but about one magnetic run in fifty ended in another state."}, "notes": ["A learned potential took the relaxation's first steps, and DFT finished it. No distortion of lower symmetry was looked for, except any that an order of spins or orbitals brings, so the crystal may be unstable against one.", "The hull is built from a list of measured and predicted phases of these elements, in the same method. Most of those were relaxed by a learned potential and then loosely by DFT, which in a few left the potential's cell as it was.", "A label such as Ca1 counts that element's sites, in the structure's order.", "The formation energy is relative to fcc Ca, H₂ molecules, orthorhombic S₈ and O₂ molecules.", "Our list of phases has no other structure of this formula, so none was compared.", "The gap in r²SCAN is typically 20 to 30% too narrow, by our tests."], "values": {"formation_energy_eV_per_atom": -2.038, "energy_above_hull_meV_per_atom": 17, "cohesive_energy_eV_per_atom": 4.71, "band_gap_eV": 6.68, "gap_is_direct": true, "least_direct_gap_eV": 6.68, "density_g_per_cm3": 2.8, "volume_Å3_per_atom": 11.0, "magnetic_order": "none", "dimensions_of_bonding": 3, "is_polar": true, "nearest_neighbours_Å": {"H–O": 0.97, "S–O": 1.47, "Ca–O": 2.4}, "neighbours": {"Ca1": "8 O at 2.40 to 2.68 Å", "Ca2": "9 O at 2.41 to 2.68 Å", "H1": "1 O at 0.97 Å, facing 1 O at 2.02 Å (O–H···O 161°)", "H2": "1 O at 0.97 Å, facing 1 O at 1.98 Å (O–H···O 174°)", "S1 and S2": "4 O at 1.47 to 1.49 Å", "O1": "2 H at 0.97 Å (104° apart) and 1 Ca at 2.43 Å", "O2, O3, O4, O5, O6 and O7": "1 S at 1.47 to 1.49 Å and 2 Ca at 2.40 to 2.68 Å"}, "lowest_mixture_of_other_formulas": [{"formula": "CaSO4", "space_group": "Cmcm", "share_of_atoms": 0.75, "formation_energy_eV_per_atom": -2.392, "structure_is_from": "the Materials Project"}, {"formula": "H2O", "space_group": "Cmc2_1", "share_of_atoms": 0.25, "formation_energy_eV_per_atom": -1.045, "structure_is_from": "the Materials Project"}], "energy_above_that_mixture_meV_per_atom": 17}, "structure": {"cell": {"a": 11.903, "b": 6.993, "c": 6.344, "beta": 90.98}, "sites": [["Ca", "2a", 0, 0, 0], ["Ca", "4c", 0.2181, 0.6662, 0.3273], ["H", "4c", 0.008, 0.3829, 0.324], ["H", "4c", 0.0127, 0.5591, 0.8133], ["S", "2b", 0, 0.011, 0.5], ["S", "4c", 0.2234, 0.6744, 0.826], ["O", "4c", 0.0465, 0.4873, 0.2567], ["O", "4c", 0.0642, 0.8922, 0.352], ["O", "4c", 0.0745, 0.1334, 0.6327], ["O", "4c", 0.1244, 0.7289, 0.9535], ["O", "4c", 0.1822, 0.1472, 0.0216], ["O", "4c", 0.2006, 0.4985, 0.7049], ["O", "4c", 0.2468, 0.8262, 0.6714]], "relaxed_in": "r²SCAN", "before_relaxation": {"source": "a calculated one from the Open Quantum Materials Database", "space_group": "C2", "cell": {"a": 11.794, "b": 6.897, "c": 6.289, "beta": 90.91}, "sites": [["Ca", "2a", 0, 0, 0], ["Ca", "4c", 0.2178, 0.6628, 0.3251], ["H", "4c", 0.0145, 0.3667, 0.3287], ["H", "4c", 0.0174, 0.5492, 0.8024], ["S", "2b", 0, 0.0081, 0.5], ["S", "4c", 0.223, 0.6716, 0.8255], ["O", "4c", 0.0475, 0.4805, 0.2606], ["O", "4c", 0.0653, 0.8875, 0.3512], ["O", "4c", 0.074, 0.1341, 0.6358], ["O", "4c", 0.1229, 0.7263, 0.9551], ["O", "4c", 0.1805, 0.1478, 0.0215], ["O", "4c", 0.1997, 0.4916, 0.7053], ["O", "4c", 0.2456, 0.8247, 0.6671]]}}, "notes_on_the_results": {"notes": ["Through its 8 O, Ca1 shares edges with 4 Ca and 2 S, and corners with 4 S. Through its 9 O, Ca2 shares edges with 4 Ca and 2 S, and corners with 4 S. Through its 4 O, each S shares edges with 2 Ca, and corners with 4 Ca.", "No moments survive from a start with parallel spins.", "The band gap is direct, at Γ."]}, "run_times": {"relaxation_and_ground_state": ["The learned potential PET-MAD, first guess at the structure, which DFT may not use (24 atoms): 19 s on 4 vCPUs (AMD EPYC).", "r²SCAN single point (24 atoms, 36 k-points, spin-polarised): 27 s on 4 vCPUs (Intel Xeon).", "r²SCAN single point (24 atoms, 144 k-points): 20 s on 16 vCPUs (Intel Xeon).", "r²SCAN relaxation (24 atoms, 36 k-points, 6 steps): 13 s on 16 vCPUs (Intel Xeon).", "r²SCAN single point with band energies (24 atoms, 36 k-points, bands at 75 k-points): 7 s on 16 vCPUs (AMD EPYC).", "r²SCAN single point with band energies (24 atoms, 36 k-points, bands at 5 k-points): 27 s on 4 vCPUs (Intel Xeon).", "Together these used 16 vCPU-minutes."]}}